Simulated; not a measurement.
{"formula": "C10H12CoNO7P", "space_group": "P-1", "property": "effective masses", "method": {"name": "r²SCAN+rVV10 without spin–orbit coupling or phonons, as the bare bands' conductivity masses, averaged over each edge's carriers at 300 K", "program": "The DFT code and BoltzTraP2 26.3.1"}, "notes": ["A carrier's mass is the harmonic mean over directions.", "The distance to the next band is the least at one k-point, among the states within 0.1 eV of the edge.", "The moments are held in their order, which a real crystal may have lost at 300 K. Another order, even of nearly the same energy, can halve or double a heavy mass.", "Values are capped at 50 mₑ. A heavier mass is only rough, and the interpolation's noise can make it far too light.", "The remaining notes are on the crystal's structure and ground state.", "Without a U, the gap in r²SCAN+rVV10 of a compound with moments on an open d shell can be several times too narrow.", "r²SCAN+rVV10 can choose the wrong magnetic order, or give one to a crystal that really has none."], "caution": "Some of these results are doubtful; see the notes after them.", "values": {"electron_mass_mₑ": 4.9, "electron_masses_by_direction_mₑ": {"at 7° from a": 2.3, "at 10° from the normal to the ac plane": 5.7, "normal to the ab plane": "over 50"}, "electron_mass_within_layers_mₑ": 3.3, "electron_density_of_states_mass_mₑ": 3.7, "effective_density_of_conduction_states_at_300_K_per_cm3": 1.8e+20, "distance_to_the_next_conduction_band_of_its_spin_eV": 0.0, "hole_mass_mₑ": "over 50", "hole_masses_by_direction_mₑ": {"along a": "over 50", "at 7° from the normal to the ac plane": "over 50", "normal to the ab plane": "over 50"}, "hole_mass_within_layers_mₑ": "over 50", "hole_density_of_states_mass_mₑ": 12, "effective_density_of_valence_states_at_300_K_per_cm3": 1.1e+21, "distance_to_the_next_valence_band_of_its_spin_eV": 0.04}, "structure": {"cell": {"a": 5.292, "b": 5.584, "c": 20.341, "alpha": 95.33, "beta": 94.11, "gamma": 108.05}, "sites": [["N", "2i", 0.1992, 0.1366, 0.2996], ["H", "2i", 0.0687, 0.8631, 0.8106], ["H", "2i", 0.0881, 0.4604, 0.3142], ["H", "2i", 0.1282, 0.8105, 0.6578], ["H", "2i", 0.2177, 0.7855, 0.269], ["H", "2i", 0.1999, 0.6357, 0.9002], ["H", "2i", 0.2239, 0.098, 0.0162], ["H", "2i", 0.2789, 0.3334, 0.7869], ["H", "2i", 0.3796, 0.8374, 0.5676], ["H", "2i", 0.4255, 0.8849, 0.4319], ["H", "2i", 0.5027, 0.1141, 0.2433], ["H", "2i", 0.4081, 0.1085, 0.877], ["H", "2i", 0.4251, 0.6012, 0.7026], ["Co", "2i", 0.1308, 0.2007, 0.5633], ["C", "2i", -0.0017, 0.5711, 0.8752], ["C", "2i", 0.0761, 0.3021, 0.1745], ["C", "2i", 0.1137, 0.8874, 0.3004], ["C", "2i", 0.0809, 0.2953, 0.339], ["C", "2i", 0.1043, 0.7937, 0.0582], ["C", "2i", 0.1872, 0.646, 0.1073], ["C", "2i", 0.3347, 0.3877, 0.2071], ["C", "2i", 0.419, 0.2592, 0.2629], ["C", "2i", 0.4484, 0.7273, 0.1382], ["C", "2i", 0.5205, 0.6, 0.1878], ["P", "2i", 0.2481, 0.4025, 0.4236], ["O", "2i", 0.0702, 0.2261, 0.6681], ["O", "2i", 0.1266, 0.2691, 0.9689], ["O", "2i", 0.1476, 0.1701, 0.4615], ["O", "2i", 0.165, 0.6306, 0.4478], ["O", "2i", 0.2946, 0.9981, 0.0478], ["O", "2i", 0.4069, 1.0147, 0.584], ["O", "2i", 0.4519, 0.5305, 0.5808]], "relaxed_in": "r²SCAN+rVV10", "starting_structure": "a measured one from the Crystallography Open Database"}, "ground_state": {"method": "r²SCAN+rVV10", "program": "dft", "energy_above_hull_meV_per_atom": 170, "magnetic_order": "antiferromagnetic"}, "notes_on_the_results": {"notes": ["Electrons: 2.30 mₑ at 7° from a, 5.67 at 10° from the normal to the ac plane and over 3400 normal to the ab plane, with a harmonic mean of 4.90. Within the layers the mass runs from 2.30 mₑ at 7° from a to 5.67 at 10° from the normal to the ac plane, with a harmonic mean of 3.27. Their density-of-states mass, with all bands and valleys, is 3.67 mₑ. At the edge's own wavevector, the next band of its spin lies 0.08 eV higher. Among the states within 0.1 eV of the edge, that vertical distance falls to zero.", "Holes: 63 mₑ along a, 1100 at 7° from the normal to the ac plane and over 100000 normal to the ab plane, with a harmonic mean of 180. Within the layers the mass runs from 63 mₑ along a to 1100 at 7° from the normal to the ac plane, with a harmonic mean of 120. Their density-of-states mass, with all bands and valleys, is 12.4 mₑ. At the edge's own wavevector, the next band of its spin lies 0.08 eV lower. Among the states within 0.1 eV of the edge, that vertical distance falls to about 0.04 eV.", "The gap of these bands, 1.03 eV, is well under HSE06's, 2.82, but HSE06 can overstate the gaps of such compounds, so either may be the nearer.", "The magnetic cell is twice as large as the crystal's primitive cell. That folds the bands, so the next band can be the same one, brought from another wavevector."], "on_the_method": {"known_error": "We have no test on magnets or on bands as narrow as its electrons' and holes', whose masses depend strongly on the functional, and whose real carriers often hop as small polarons."}}, "run_times": {"this_property": ["r²SCAN+rVV10 single point with band energies, 6 runs (128 atoms, 36 k-points, spin-polarised): from 70 s (bands at 1 k-point) to 11 min (bands at 320 k-points) on 16 vCPUs, summing to 29 min.", "BoltzTraP2, band interpolation and Boltzmann transport (128 atoms, 16 bands, 177 irreducible k-points): 4 s on 4 vCPUs (Intel Xeon).", "Together these used 7.8 vCPU-hours."]}}